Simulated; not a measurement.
{"formula": "Hg5SeS4", "space_group": "P3m1", "property": "orbital make-up of the electronic states", "method": {"name": "r²SCAN+rVV10, with Löwdin's projections of the states", "program": "our DFT code", "known_error": "In our tests on 61 crystals, our DFT code and VASP agreed within 0.05 eV on a centre and 1 point on a share nine times in ten, but another choice of orbitals often changes a share by 10 to 60% of itself, and typically moves a centre by 0.1 eV, or by 0.3 for an early metal's d and 0.7 for a metal's p."}, "notes": ["Our DFT code projects the states on free atoms' orbitals, made orthogonal by Löwdin's method, and our own script averages over energy, so counts and shares are approximate.", "A shell's centre is the mean energy of the middle 80% of its filled states, over all its element's atoms, and its marks are the means around their 10% and 90% points. Its count includes its share of the bonds, so a formally empty shell has one too.", "Energies are from the Fermi level, and states are counted down to −17 eV. A shell may have gaps between its marks, so its centre is a mean and needn't be a level. Weight in a distant band can pull a mark far out, and the centre too.", "Densities of states are of both spins, and are converged to about 5%, except beside narrow peaks and in dips. Those at the Fermi level are averaged over about 0.1 eV, so beside a steep edge they take in its tail.", "The rest of the states lies in shells that aren't named, such as most elements' outer s, or in no orbital, as between the atoms. Most metals' empty p shells aren't projected on, so their neighbours' counts and shares take in part of that weight.", "These states are calculated without spin–orbit coupling, which would split Hg 5d and Se 4p."], "caution": "The crystal's structure or ground state is in some doubt; see the notes after the results.", "values": {"filled_shells": {"Hg 5d": {"electrons_per_atom": 10.0, "centre_eV": -6.72, "lower_mark_eV": -7.3, "upper_mark_eV": -5.0}, "Se 4p": {"electrons_per_atom": 5.0, "centre_eV": -2.59, "lower_mark_eV": -6.6, "upper_mark_eV": -0.7}, "S 3p": {"electrons_per_atom": 5.0, "centre_eV": -3.01, "lower_mark_eV": -7.0, "upper_mark_eV": -1.1}}, "states_at_the_fermi_level_per_eV_per_atom": 0.009, "mean_states_per_eV_per_atom_in_ranges_from_the_fermi_level": {"−1.5 to 0 eV": 0.49, "−0.3 to 0 eV": 0.065, "0 to 0.3 eV": 0.003, "0 to 1.5 eV": 0.03}, "shares_at_the_fermi_level_percent": {"Se 4p": 61, "S 3p": 23, "Hg 5d": 13, "the rest": 3}, "states_at_the_fermi_level_per_eV_per_atom_of_its_element": {"Hg 5d": 0.002, "Se 4p": 0.054, "S 3p": 0.005}}, "structure": {"cell": {"a": 4.202, "c": 34.363}, "sites": [["Hg", "1a", 0, 0, 0], ["Hg", "1a", 0, 0, 0.1966], ["Hg", "1a", 0, 0, 0.3932], ["Hg", "1a", 0, 0, 0.5898], ["Hg", "1a", 0, 0, 0.7948], ["Hg", "1b", "1/3", "2/3", 0.0983], ["Hg", "1b", "1/3", "2/3", 0.2949], ["Hg", "1b", "1/3", "2/3", 0.4915], ["Hg", "1b", "1/3", "2/3", 0.6876], ["Hg", "1b", "1/3", "2/3", 0.8927], ["Se", "1a", 0, 0, 0.7173], ["Se", "1a", 0, 0, 0.9223], ["S", "1a", 0, 0, 0.1219], ["S", "1a", 0, 0, 0.3185], ["S", "1a", 0, 0, 0.5152], ["S", "1b", "1/3", "2/3", 0.0236], ["S", "1b", "1/3", "2/3", 0.2202], ["S", "1b", "1/3", "2/3", 0.4169], ["S", "1b", "1/3", "2/3", 0.6136], ["S", "1b", "1/3", "2/3", 0.8186]], "relaxed_in": "r²SCAN+rVV10", "starting_structure": "a calculated one from the Alexandria database"}, "ground_state": {"method": "r²SCAN+rVV10", "program": "our DFT code", "energy_above_hull_meV_per_atom": 45, "magnetic_order": "none"}, "notes_on_the_results": {"notes": ["Within 1.5 eV of the Fermi level the density of states, per eV and atom and averaged over about 0.1 eV, is highest (1.22) at the lower end of that range. Within 1.5 eV of the Fermi level it is lowest (0.004) at +0.15 eV.", "The remaining notes are on the crystal's structure and ground state.", "The ground state's bands, in r²SCAN+rVV10, touch or overlap only slightly, and that functional can close a real gap."]}, "run_times": {"this_property": ["Our DFT code, r²SCAN+rVV10 single point with density of states (20 atoms, 300 k-points, 972-point k-mesh for the density of states): 2.4 min on 16 vCPUs (AMD EPYC)."]}}